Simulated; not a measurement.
{"formula": "Mo4BeB3", "space_group": "Pmm2", "property": "plasma frequency and Fermi velocity", "method": {"name": "r²SCAN", "program": "The DFT code and BoltzTraP2 26.3.1", "known_error": "In our tests on 28 metals, its plasma frequencies missed the measured ones by 13% in the median and were mostly too high, most of all in the magnets Fe and FeSn, at 1.7 and 2.6 times the measured."}, "notes": ["BoltzTraP2 interpolated the bands from 420 irreducible k-points. The sums over the Fermi surface are at 300 K, without spin–orbit coupling. The plasma frequency is Drude's, unscreened. All electrons are taken to have one mean free path λ, which isn't calculated. Correlations that make electrons heavier are left out."], "structure": {"cell": {"a": 3.121, "b": 3.16, "c": 8.55}, "sites": [["Mo", "1a", 0, 0, 0], ["Mo", "1b", 0, 0.5, 0.4944], ["Mo", "1c", 0.5, 0, 0.2866], ["Mo", "1d", 0.5, 0.5, 0.7932], ["Be", "1a", 0, 0, 0.7072], ["B", "1b", 0, 0.5, 0.2024], ["B", "1c", 0.5, 0, 0.5771], ["B", "1d", 0.5, 0.5, 0.0834]], "relaxed_in": "r²SCAN", "starting_structure": "a calculated one from the Alexandria database"}, "values": {"plasma_frequency_eV": 5.57, "rms_fermi_velocity_1e5_m_per_s": 5.65, "resistivity_times_mean_free_path_1e-16_ohm_m2": 9.74, "lowest_plasma_frequency_eV": 4.92, "highest_plasma_frequency_eV": 6.25, "resistivity_times_mean_free_path_along_best_axis_1e-16_ohm_m2": 7.49, "resistivity_times_mean_free_path_along_worst_axis_1e-16_ohm_m2": 12.4}, "ground_state": {"method": "r²SCAN", "program": "dft", "energy_above_hull_meV_per_atom": 9, "magnetic_order": "none"}, "notes_on_the_results": {"notes": ["The plasma frequency is 6.25 eV along a, 5.46 along c and 4.92 along b, with a root mean square of 5.57. On their own k-mesh, these sums have 0.39 states per eV and atom at the Fermi level.", "The resistivity times λ is 7.49 × 10⁻¹⁶ Ω m² along a, 10.7 along c and 12.4 along b, with a harmonic mean of 9.74."]}, "run_times": {"this_property": ["r²SCAN single point with band energies (8 atoms, 486 k-points, bands at 168 k-points): 12 s on 4 vCPUs (AMD EPYC).", "r²SCAN single point with band energies, 2 runs (8 atoms, 486 k-points): 7 s (bands at 320 k-points) and 9 s (bands at 420 k-points) on 16 vCPUs (AMD EPYC).", "BoltzTraP2, band interpolation and Boltzmann transport, 2 runs (8 atoms, 6 bands): 8 s (420 irreducible k-points) and 9 s (168 irreducible k-points) on 4 vCPUs (AMD EPYC).", "Together these used 6.2 vCPU-minutes."]}}